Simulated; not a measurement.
{"material": "amorphous B₁O₁.₂₉N₀.₁₄ on monolayer MoSe₂", "family": "amorphous insulators on monolayer channels", "design": {"channel": "MoSe2", "host": "B", "guest": null, "share": 0.4, "nitrogen": 0.1}, "what": "one periodic stack of amorphous B₁O₁.₂₉N₀.₁₄ and monolayer MoSe₂, with two interfaces", "formula": "Mo12B66H8N10O88Se24", "method": "A stack is periodic, with one perfect trigonal prismatic sheet of 12 formula units between the two faces of a film of the insulator. The film was melted and quenched alone by the learned potential PET-MAD, with every mass set to 25 u, and four hydrogens on each face, which extra anions balance (two H₂O in an oxide). Restraints kept it within 21 Å, the anions apart, and each hydrogen on an anion near its face. That potential, with D3's dispersion, laid the sheet on the film and set the stack's height. Then r²SCAN+rVV10 relaxed its atoms for up to about eight steps at Γ, and r²SCAN at one other k-point lined up the sheet and the film's middle by the potentials at their atoms. The insulator's edges are medians over 6 cells of the glass alone, which PET-MAD quenched and r²SCAN relaxed. They are from PBE0 with 1/ε∞ of exact exchange, in one snapshot of PET-MAD's zero-point and 300 K vibrations. The sheet is cut from the 2H crystal, as r²SCAN+rVV10 relaxes that. Its edges are the free sheet's in HSE06, each moved as spin–orbit coupling moves r²SCAN's. The code is our DFT code, but for the crystal, the spin–orbit shifts and the glass's ε∞, which are VASP's. VASP is version 6.6.1, in our patched build r9 for the channel, and its unpatched build for the permittivity. Stacks and cells of the glass are tested by their structures, with limits of our own, and those that fail are left out of the means. A stack fails if its film flew apart in the melt, if its film is polarised, if it holds a molecule of N₂, or if it partly crystallised. A cell of the glass fails for either of the last two reasons, and also counts as partly crystallised if neighbouring cations' bond-order vectors q₆ overlap by over 0.5 on average. One with a bond between two anions is also run in r²SCAN on 2×2×2 k-points, and fails unless it has a gap of at least 0.5 eV there. Any that fail several tests are counted under only one. The method's own check against measurements was made without these tests. A film counts as polarised if its ions' formal charges, such as −2 for O, add up to a dipole of over 15 e Å, or if its potential varies by over 1 eV with depth. That potential is r²SCAN's at the atoms, less the bulk glass's, averaged over each of six layers 3 Å deep, and without the part that the two surfaces share in the median of this design's films. In 1 of the 6 cells of the glass that count, the relaxation stopped with a force of over 0.1 eV/Å left. The largest is 0.14 eV/Å.", "check_against_measurements": {"summary": "This method failed its check, against 20 barriers for holes by photoemission on MoS₂ and WS₂ of one or more layers. A change of insulator was 1.31 eV off (root mean square), where 0.5 was allowed and predicting no change gives 1.28. The values were 1.0 eV off, and the worst, one each of TiO₂ and ZnO, 2.5 eV. Three changes of channel on silica were 0.95 eV off, against 0.57. Six conduction edges by internal photoemission were from 0.4 eV too low to 1.4 eV too high. These figures are from before hydrogen was tethered to the anions in the melt. The channel's gap, which the barrier for electrons subtracts, is unchecked, as are the density, the permittivity and the bonds.", "properties": {}}, "caveats": ["A stack has a gap if r²SCAN gives it over 0.3 eV at its one k-point. The others are averaged in, and the mean is unsound if they are the majority.", "By our own rule, a cell is partly crystallised if its cations' strongest Bragg peak is over half a perfect crystal's. Glassy ones have 0.15 to 0.4 of it, and some lie between.", "The hybrid's gaps of these glasses can miss those of real films by about 2 eV either way. Silica's is 9.9 eV against a measured 8.9 (Afanas'ev and Stesmans, 2000).", "The quick quench leaves defects in some films, such as molecules of water, or silicon with under four anions."], "caution": "Some of these results are doubtful; see the notes after them.", "this_stack": {"electron_barrier_ev": 3.818, "hole_barrier_ev": 3.71, "r2scan_gap_at_one_k_point_ev": 2.0}, "mean_of_all_stacks": {"electron_barrier_ev": 3.299, "hole_barrier_ev": 4.225, "percent_with_a_gap": 100.0}, "stacks_in_the_mean": "8 of 16", "partly_crystallised": false, "strongest_bragg_peak_of_the_cations": 0.141, "closest_pair_across_without_hydrogen": {"atoms": "Se–B", "angstrom": 3.13}, "hydrogens_on_no_anion": 0, "oxygens_with_two_or_more_hydrogens": 0, "quench_ps": 14.7, "structure_from_learned_potential": {"lattice_angstrom": [[11.46, 0.0, 0.0], [-5.73, 9.924, 0.0], [0.0, 0.0, 28.196]], "sites_fractional": [["Mo", 0.1736, 0.6623, 0.0528], ["Se", 0.84, 0.3285, 0.994], ["Se", 0.8396, 0.3282, 0.1114], ["Mo", 0.3401, 0.9958, 0.0527], ["Se", 0.0065, 0.6618, 0.994], ["Se", 0.0065, 0.6625, 0.1111], ["Mo", 0.1733, 0.1631, 0.0528], ["Se", 0.8397, 0.8286, 0.9946], ["Se", 0.8408, 0.8294, 0.1113], ["Mo", 0.3402, 0.4961, 0.0533], ["Se", 0.0065, 0.1623, 0.9941], ["Se", 0.0069, 0.1624, 0.1117], ["Mo", 0.5075, 0.8289, 0.053], ["Se", 0.1735, 0.4958, 0.9945], ["Se", 0.1728, 0.496, 0.1117], ["Mo", 0.5067, 0.3296, 0.0531], ["Se", 0.1737, 0.9963, 0.9939], ["Se", 0.173, 0.9962, 0.111], ["Mo", 0.6731, 0.6619, 0.0531], ["Se", 0.3403, 0.33, 0.9945], ["Se", 0.3398, 0.3293, 0.1116], ["Mo", 0.8407, 0.996, 0.0529], ["Se", 0.5065, 0.6622, 0.9945], ["Se", 0.5071, 0.6627, 0.112], ["Mo", 0.6739, 0.1617, 0.0527], ["Se", 0.3406, 0.8291, 0.9941], ["Se", 0.3408, 0.8292, 0.111], ["Mo", 0.8397, 0.4948, 0.053], ["Se", 0.507, 0.1626, 0.9942], ["Se", 0.5071, 0.1625, 0.1113], ["Mo", 0.0071, 0.8294, 0.0526], ["Se", 0.6735, 0.4955, 0.9944], ["Se", 0.6737, 0.4957, 0.112], ["Mo", 0.0067, 0.3287, 0.0529], ["Se", 0.6739, 0.9949, 0.9943], ["Se", 0.674, 0.9956, 0.1117], ["B", 0.9509, 0.236, 0.5934], ["O", 0.1356, 0.4764, 0.4646], ["B", 0.4661, 0.0316, 0.5193], ["O", 0.3121, 0.2232, 0.3901], ["N", 0.9304, 0.4272, 0.7105], ["O", 0.2527, 0.0926, 0.2967], ["O", 0.2005, 0.4562, 0.8726], ["B", 0.0227, 0.3879, 0.4886], ["O", 0.8917, 0.1065, 0.6093], ["B", 0.8252, 0.7642, 0.3985], ["O", 0.1122, 0.6259, 0.233], ["B", 0.2751, 0.7769, 0.3161], ["O", 0.769, 0.8458, 0.4033], ["B", 0.3092, 0.0389, 0.6731], ["O", 0.4896, 0.7261, 0.8184], ["O", 0.9195, 0.6093, 0.3162], ["O", 0.8339, 0.5465, 0.7511], ["O", 0.7909, 0.6001, 0.5137], ["O", 0.366, 0.78, 0.3469], ["O", 0.9286, 0.1241, 0.8458], ["O", 0.0242, 0.9942, 0.8776], ["O", 0.6048, 0.5511, 0.4622], ["O", 0.0129, 0.2698, 0.7081], ["B", 0.2196, 0.1252, 0.739], ["B", 0.4257, 0.1232, 0.5893], ["B", 0.8132, 0.9649, 0.425], ["O", 0.8593, 0.3825, 0.3081], ["O", 0.0854, 0.3133, 0.5853], ["O", 0.0566, 0.6346, 0.8645], ["B", 0.7848, 0.8253, 0.7715], ["O", 0.8422, 0.8862, 0.6324], ["B", 0.5232, 0.7146, 0.7728], ["B", 0.303, 0.7942, 0.4779], ["B", 0.8867, 0.191, 0.3699], ["O", 0.4697, 0.2735, 0.2799], ["B", 0.7151, 0.7288, 0.2605], ["B", 0.2044, 0.6121, 0.4712], ["O", 0.8483, 0.7526, 0.7649], ["O", 0.5837, 0.6365, 0.2597], ["B", 0.9146, 0.8668, 0.8798], ["B", 0.6252, 0.5394, 0.4154], ["O", 0.1768, 0.4788, 0.3297], ["O", 0.505, 0.4291, 0.6141], ["N", 0.3866, 0.9341, 0.4823], ["N", 0.3073, 0.9158, 0.6899], ["O", 0.2747, 0.6895, 0.5108], ["N", 0.7027, 0.6573, 0.6134], ["O", 0.2789, 0.2916, 0.5839], ["O", 0.8031, 0.7865, 0.2218], ["O", 0.1543, 0.2239, 0.8752], ["B", 0.9979, 0.7198, 0.6192], ["B", 0.4424, 0.954, 0.7051], ["O", 0.1661, 0.8462, 0.848], ["B", 0.2874, 0.4651, 0.3343], ["O", 0.1359, 0.18, 0.7414], ["B", 0.3266, 0.123, 0.8216], ["B", 0.0361, 0.6349, 0.3394], ["O", 0.2898, 0.4827, 0.6198], ["O", 0.3813, 0.1071, 0.6344], ["O", 0.8064, 0.7945, 0.2978], ["O", 0.6526, 0.7658, 0.7602], ["O", 0.6601, 0.1095, 0.8855], ["O", 0.7141, 0.6159, 0.6998], ["O", 0.1902, 0.9886, 0.4063], ["O", 0.3469, 0.6779, 0.6637], ["O", 0.4442, 0.2355, 0.5661], ["B", 0.1148, 0.0107, 0.2984], ["B", 0.1866, 0.7887, 0.6771], ["O", 0.4825, 0.8625, 0.7141], ["O", 0.3729, 0.4993, 0.2955], ["O", 0.7423, 0.6287, 0.393], ["O", 0.3161, 0.4224, 0.3752], ["B", 0.6591, 0.5672, 0.5064], ["B", 0.9868, 0.5582, 0.2192], ["O", 0.5462, 0.1418, 0.4898], ["B", 0.4175, 0.7842, 0.8338], ["B", 0.8935, 0.8537, 0.2593], ["O", 0.689, 0.3179, 0.7302], ["O", 0.6906, 0.443, 0.2982], ["O", 0.5275, 0.7123, 0.3293], ["O", 0.8678, 0.4866, 0.2091], ["B", 0.7645, 0.7968, 0.5968], ["B", 0.8251, 0.0237, 0.8193], ["B", 0.4165, 0.7266, 0.7045], ["O", 0.6974, 0.002, 0.8202], ["B", 0.486, 0.5054, 0.8793], ["N", 0.2836, 0.117, 0.7801], ["B", 0.6142, 0.0066, 0.854], ["O", 0.8661, 0.2854, 0.5839], ["O", 0.1297, 0.7883, 0.6334], ["B", 0.6918, 0.0137, 0.3185], ["O", 0.9621, 0.8187, 0.402], ["B", 0.0434, 0.1687, 0.7087], ["B", 0.3551, 0.161, 0.2657], ["B", 0.2323, 0.3586, 0.8718], ["B", 0.7989, 0.9198, 0.5163], ["B", 0.5928, 0.5439, 0.5905], ["B", 0.3093, 0.1078, 0.403], ["B", 0.7647, 0.249, 0.3093], ["B", 0.599, 0.3096, 0.2902], ["O", 0.9658, 0.2511, 0.4838], ["N", 0.7957, 0.1525, 0.3293], ["O", 0.6006, 0.5947, 0.8888], ["B", 0.0694, 0.9319, 0.3833], ["B", 0.3894, 0.3602, 0.3859], ["O", 0.2805, 0.7141, 0.8295], ["O", 0.3393, 0.1172, 0.2194], ["B", 0.4934, 0.6147, 0.2952], ["N", 0.8662, 0.1026, 0.4091], ["O", 0.988, 0.0626, 0.6784], ["B", 0.822, 0.48, 0.307], ["N", 0.7564, 0.8403, 0.5514], ["B", 0.8156, 0.4313, 0.7301], ["O", 0.9931, 0.3176, 0.3758], ["B", 0.2506, 0.5542, 0.6472], ["O", 0.1939, 0.846, 0.205], ["B", 0.1812, 0.7324, 0.8455], ["O", 0.3803, 0.1383, 0.8641], ["B", 0.9011, 0.1369, 0.459], ["B", 0.4521, 0.0607, 0.4553], ["O", 0.8257, 0.4664, 0.5713], ["O", 0.1497, 0.7541, 0.3291], ["O", 0.5968, 0.9363, 0.351], ["O", 0.7761, 0.1788, 0.7077], ["O", 0.3708, 0.4015, 0.8694], ["O", 0.6355, 0.2116, 0.2942], ["O", 0.426, 0.1095, 0.4158], ["O", 0.6807, 0.9627, 0.2737], ["O", 0.5261, 0.4316, 0.3907], ["O", 0.9342, 0.7572, 0.8811], ["B", 0.0404, 0.7486, 0.8662], ["B", 0.4095, 0.3209, 0.5887], ["O", 0.9656, 0.704, 0.5718], ["O", 0.8603, 0.9532, 0.7888], ["N", 0.8387, 0.9967, 0.4762], ["O", 0.0516, 0.9797, 0.3411], ["O", 0.571, 0.5421, 0.5424], ["O", 0.5342, 0.09, 0.7118], ["B", 0.8859, 0.3944, 0.5581], ["B", 0.6645, 0.192, 0.7161], ["B", 0.2168, 0.3616, 0.5973], ["O", 0.2402, 0.0911, 0.6945], ["O", 0.4255, 0.6472, 0.7386], ["O", 0.9666, 0.4394, 0.5185], ["O", 0.1175, 0.5036, 0.6577], ["B", 0.0312, 0.113, 0.8653], ["O", 0.1204, 0.6745, 0.7058], ["O", 0.4491, 0.0302, 0.5666], ["O", 0.9011, 0.6718, 0.6537], ["B", 0.7698, 0.6466, 0.656], ["O", 0.789, 0.8489, 0.8817], ["B", 0.0662, 0.4437, 0.3581], ["B", 0.0572, 0.5402, 0.6925], ["O", 0.2307, 0.7141, 0.4387], ["O", 0.035, 0.5406, 0.3692], ["B", 0.9057, 0.2889, 0.7075], ["B", 0.2071, 0.7638, 0.2356], ["B", 0.7971, 0.6368, 0.7385], ["O", 0.3075, 0.8039, 0.2685], ["B", 0.9084, 0.0221, 0.639], ["B", 0.496, 0.8076, 0.3413], ["O", 0.4796, 0.9081, 0.8549], ["N", 0.0312, 0.9545, 0.2573], ["B", 0.8592, 0.5912, 0.552], ["H", 0.2581, 0.9417, 0.2097], ["H", 0.7505, 0.0233, 0.2526], ["H", 0.0747, 0.9751, 0.2249], ["H", 0.4155, 0.1722, 0.1992], ["H", 0.1068, 0.4314, 0.8729], ["H", 0.7172, 0.7538, 0.8838], ["H", 0.3331, 0.1601, 0.8878], ["H", 0.589, 0.1032, 0.9055]]}, "structure_after_r2scan": {"lattice_angstrom": [[11.46, 0.0, 0.0], [-5.73, 9.924, 0.0], [0.0, 0.0, 28.196]], "sites_fractional": [["Mo", 0.1731, 0.6799, 0.0439], ["Se", 0.8399, 0.347, 0.9843], ["Se", 0.8385, 0.3448, 0.1024], ["Mo", 0.3394, 0.013, 0.0436], ["Se", 0.0056, 0.6796, 0.9857], ["Se", 0.0059, 0.6793, 0.103], ["Mo", 0.1729, 0.18, 0.0438], ["Se", 0.8398, 0.8459, 0.9857], ["Se", 0.8389, 0.8463, 0.1028], ["Mo", 0.3394, 0.5136, 0.0436], ["Se", 0.006, 0.1799, 0.9848], ["Se", 0.006, 0.1799, 0.1026], ["Mo", 0.507, 0.8468, 0.0432], ["Se", 0.1727, 0.5137, 0.9846], ["Se", 0.1725, 0.5131, 0.1028], ["Mo", 0.5067, 0.3476, 0.0435], ["Se", 0.1721, 0.0128, 0.985], ["Se", 0.1734, 0.0136, 0.1029], ["Mo", 0.6725, 0.6789, 0.0438], ["Se", 0.3391, 0.3467, 0.9847], ["Se", 0.3399, 0.3471, 0.1025], ["Mo", 0.8393, 0.013, 0.0437], ["Se", 0.5065, 0.6799, 0.9845], ["Se", 0.5062, 0.6802, 0.1026], ["Mo", 0.6737, 0.1794, 0.043], ["Se", 0.3392, 0.8463, 0.9845], ["Se", 0.3413, 0.8469, 0.102], ["Mo", 0.8387, 0.5122, 0.044], ["Se", 0.5063, 0.1802, 0.9847], ["Se", 0.5073, 0.1804, 0.102], ["Mo", 0.0064, 0.8465, 0.0443], ["Se", 0.6735, 0.5133, 0.9845], ["Se", 0.6727, 0.5129, 0.103], ["Mo", 0.0059, 0.3468, 0.0436], ["Se", 0.6736, 0.0128, 0.984], ["Se", 0.6728, 0.0131, 0.1024], ["B", 0.9392, 0.2412, 0.597], ["O", 0.1476, 0.4757, 0.4721], ["B", 0.4679, 0.0247, 0.5338], ["O", 0.3747, 0.221, 0.3903], ["N", 0.9131, 0.4212, 0.7148], ["O", 0.3089, 0.1032, 0.2949], ["O", 0.0947, 0.3836, 0.8584], ["B", 0.0267, 0.3905, 0.4932], ["O", 0.8784, 0.117, 0.6171], ["B", 0.8792, 0.7746, 0.3974], ["O", 0.1623, 0.6105, 0.2319], ["B", 0.3238, 0.7952, 0.3161], ["O", 0.8329, 0.8638, 0.402], ["B", 0.2801, 0.0308, 0.679], ["O", 0.4431, 0.715, 0.8303], ["O", 0.9669, 0.624, 0.3129], ["O", 0.8128, 0.5482, 0.7472], ["O", 0.7966, 0.6147, 0.5113], ["O", 0.4229, 0.8337, 0.3484], ["O", 0.8657, 0.0873, 0.8479], ["O", 0.9553, 0.9452, 0.8727], ["O", 0.6259, 0.5764, 0.4553], ["O", 0.9891, 0.2575, 0.7229], ["B", 0.1776, 0.091, 0.7487], ["B", 0.4005, 0.1156, 0.5971], ["B", 0.8673, 0.9804, 0.4238], ["O", 0.9116, 0.3989, 0.3067], ["O", 0.073, 0.3111, 0.5863], ["O", 0.9973, 0.5931, 0.8706], ["B", 0.7297, 0.8, 0.7735], ["O", 0.8216, 0.8897, 0.6332], ["B", 0.4718, 0.6974, 0.785], ["B", 0.3285, 0.79, 0.4877], ["B", 0.9413, 0.2111, 0.3709], ["O", 0.5227, 0.2791, 0.271], ["B", 0.7605, 0.7699, 0.2643], ["B", 0.2249, 0.6099, 0.4796], ["O", 0.8076, 0.7447, 0.7626], ["O", 0.6288, 0.678, 0.2652], ["B", 0.8455, 0.8178, 0.8755], ["B", 0.6641, 0.5559, 0.4117], ["O", 0.2397, 0.5098, 0.3385], ["O", 0.4976, 0.4373, 0.6066], ["N", 0.4111, 0.9289, 0.4942], ["N", 0.2888, 0.9111, 0.6933], ["O", 0.2513, 0.6871, 0.5208], ["N", 0.693, 0.6635, 0.6088], ["O", 0.268, 0.294, 0.5811], ["O", 0.8438, 0.8337, 0.2249], ["O", 0.0972, 0.174, 0.8679], ["B", 0.9847, 0.7217, 0.6207], ["B", 0.425, 0.9518, 0.7074], ["O", 0.1173, 0.8098, 0.872], ["B", 0.3384, 0.4762, 0.34], ["O", 0.0922, 0.1433, 0.754], ["B", 0.2724, 0.0819, 0.8315], ["B", 0.0821, 0.6522, 0.3379], ["O", 0.2768, 0.4764, 0.6231], ["O", 0.3436, 0.1061, 0.6399], ["O", 0.8576, 0.8234, 0.3007], ["O", 0.5942, 0.7166, 0.7732], ["O", 0.5979, 0.1323, 0.8665], ["O", 0.6885, 0.6134, 0.6954], ["O", 0.2452, 0.9866, 0.4075], ["O", 0.3356, 0.6687, 0.6685], ["O", 0.4284, 0.226, 0.5706], ["B", 0.1707, 0.0242, 0.2983], ["B", 0.1694, 0.7835, 0.6803], ["O", 0.4674, 0.8616, 0.7159], ["O", 0.4285, 0.5162, 0.3024], ["O", 0.7885, 0.6398, 0.3925], ["O", 0.3495, 0.405, 0.3763], ["B", 0.6674, 0.5846, 0.5012], ["B", 0.0388, 0.5457, 0.2159], ["O", 0.5614, 0.1373, 0.5077], ["B", 0.3719, 0.7693, 0.8494], ["B", 0.9411, 0.887, 0.2613], ["O", 0.6691, 0.3185, 0.7281], ["O", 0.7402, 0.4545, 0.2923], ["O", 0.5565, 0.7287, 0.338], ["O", 0.9206, 0.4788, 0.2043], ["B", 0.7544, 0.8051, 0.5952], ["B", 0.7626, 0.0001, 0.8182], ["B", 0.3907, 0.724, 0.7109], ["O", 0.6384, 0.9859, 0.8194], ["B", 0.4105, 0.4605, 0.8702], ["N", 0.2371, 0.0683, 0.7884], ["B", 0.5572, 0.0082, 0.8489], ["O", 0.8583, 0.2941, 0.586], ["O", 0.1142, 0.7864, 0.6368], ["B", 0.7387, 0.0322, 0.3243], ["O", 0.0152, 0.82, 0.4], ["B", 0.0094, 0.1494, 0.7205], ["B", 0.4058, 0.1626, 0.2611], ["B", 0.1537, 0.3081, 0.8598], ["B", 0.8108, 0.9286, 0.5147], ["B", 0.5868, 0.5524, 0.5837], ["B", 0.3655, 0.1059, 0.4072], ["B", 0.8181, 0.2653, 0.3091], ["B", 0.6506, 0.3197, 0.2849], ["O", 0.965, 0.2545, 0.4867], ["N", 0.848, 0.1705, 0.331], ["O", 0.525, 0.537, 0.8846], ["B", 0.1264, 0.9342, 0.383], ["B", 0.437, 0.3576, 0.3852], ["O", 0.2403, 0.682, 0.8612], ["O", 0.3809, 0.1047, 0.2167], ["B", 0.5379, 0.6413, 0.3017], ["N", 0.9233, 0.1199, 0.4089], ["O", 0.9536, 0.0527, 0.6865], ["B", 0.871, 0.4938, 0.3035], ["N", 0.7517, 0.8531, 0.5499], ["B", 0.7967, 0.4306, 0.7295], ["O", 0.0433, 0.3398, 0.377], ["B", 0.2387, 0.5441, 0.6532], ["O", 0.2274, 0.8295, 0.2069], ["B", 0.1323, 0.6955, 0.8675], ["O", 0.3249, 0.104, 0.8746], ["B", 0.9291, 0.1461, 0.4597], ["B", 0.4861, 0.0573, 0.4691], ["O", 0.8187, 0.4729, 0.5687], ["O", 0.1966, 0.7711, 0.3277], ["O", 0.6563, 0.9579, 0.3603], ["O", 0.7556, 0.1735, 0.7148], ["O", 0.2938, 0.3761, 0.8535], ["O", 0.6887, 0.2243, 0.293], ["O", 0.4764, 0.1086, 0.4273], ["O", 0.7078, 0.9745, 0.28], ["O", 0.5736, 0.4424, 0.3869], ["O", 0.8663, 0.7091, 0.8784], ["B", 0.9809, 0.7062, 0.8742], ["B", 0.3982, 0.3215, 0.5865], ["O", 0.9602, 0.7093, 0.5729], ["O", 0.7948, 0.9336, 0.785], ["N", 0.8684, 0.0051, 0.4752], ["O", 0.1123, 0.9877, 0.3418], ["O", 0.5719, 0.5541, 0.5351], ["O", 0.5146, 0.0889, 0.7128], ["B", 0.88, 0.4005, 0.5582], ["B", 0.6447, 0.1902, 0.7182], ["B", 0.2048, 0.36, 0.5979], ["O", 0.206, 0.0737, 0.7027], ["O", 0.3737, 0.648, 0.7503], ["O", 0.9657, 0.4435, 0.5198], ["O", 0.107, 0.4873, 0.6665], ["B", 0.9691, 0.0675, 0.8619], ["O", 0.1043, 0.6669, 0.7074], ["O", 0.4267, 0.0192, 0.5789], ["O", 0.8834, 0.6744, 0.6536], ["B", 0.7516, 0.6485, 0.6529], ["O", 0.7189, 0.7974, 0.875], ["B", 0.1197, 0.4683, 0.362], ["B", 0.043, 0.5307, 0.6976], ["O", 0.303, 0.7099, 0.4466], ["O", 0.0803, 0.5615, 0.3697], ["B", 0.8862, 0.2819, 0.7159], ["B", 0.2497, 0.7498, 0.2357], ["B", 0.7675, 0.6324, 0.7353], ["O", 0.3507, 0.7923, 0.2687], ["B", 0.8855, 0.0231, 0.6447], ["B", 0.5438, 0.8375, 0.348], ["O", 0.4286, 0.9034, 0.8589], ["N", 0.0809, 0.9798, 0.2583], ["B", 0.8568, 0.5999, 0.5509], ["H", 0.2889, 0.9263, 0.2104], ["H", 0.764, 0.0311, 0.2548], ["H", 0.1195, 0.0066, 0.2253], ["H", 0.4509, 0.1536, 0.1935], ["H", 0.9983, 0.3357, 0.8621], ["H", 0.6472, 0.7022, 0.8776], ["H", 0.2584, 0.0584, 0.8994], ["H", 0.526, 0.1367, 0.8829]]}, "definitions": "The barrier for holes is the channel's valence edge less the insulator's, and that for electrons is the insulator's conduction edge less the channel's. By our own rule, the glass's valence edge passes over one filled level for every 20 anions, which in oxides usually puts it 0.2 to 0.7 eV under the highest, and with nitrogen can put it further. Its conduction edge passes over up to as many empty levels that are spread over fewer than ten atoms.", "notes_on_the_results": {"caveats": ["The barriers rest on the dipoles of the film's faces, which the potential and the assumed amount of hydrogen set, and the standard errors leave that out. The potential feels no long-range field, and nothing keeps a film unpolarised. So a stack's barriers are for the film's middle, between faces whose own can differ by up to 1 eV in the stacks that count. An insulator that is grown on a sheet may meet it quite differently, and its screening of the sheet's gap isn't included."]}, "run_times": ["r²SCAN and HSE06 on the channel in our DFT code, 2 runs (3 to 12 atoms): 10 to 58 s each on 16 vCPUs (AMD EPYC).", "melt, quench and vibrations of the glass with PET-MAD, 6 runs (136 atoms): 3,116 to 3,662 s each on 4 vCPUs (AMD EPYC).", "r²SCAN relaxation of the glass in our DFT code, 6 runs (136 atoms): 267 to 614 s each on 16 vCPUs (AMD EPYC).", "levels of the glass in our DFT code, once with HSE06 and twice with dielectric-dependent PBE0, 6 runs (136 atoms): 263 to 459 s each on 16 vCPUs (AMD EPYC, Intel Xeon).", "melt and quench of the film with PET-MAD, 16 runs (172 atoms): 2,435 to 3,441 s each on 4 vCPUs (AMD EPYC).", "relaxation of the sheet on the film with PET-MAD and D3, 16 runs (208 atoms): 508 to 1,264 s each on 4 vCPUs (AMD EPYC).", "r²SCAN+rVV10 relaxation of the stack in our DFT code, 16 runs (208 atoms): 75 to 207 s each on 16 vCPUs (AMD EPYC, Intel Xeon)."]}